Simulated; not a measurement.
{"title": "Sn dissolved in Mo₃Si", "series": ["Guests in Mo₃Si, between the sites", "Guests in Mo₃Si, on the Mo site", "Guests in Mo₃Si, on the Si site", "Sn in silicides, between the sites", "Sn in silicides, on a metal's site", "Sn in silicides, on a non-metal's site"], "method": "Plane-wave PAW DFT in our DFT code, in a neutral periodic cell of the ideal crystal, of fixed size, at 0 K, with no zero-point energy or spin–orbit coupling. The learned potentials PET-MAD-S 1.6 and PET-OMat-S 1.0 proposed starting structures, and give none of the values. r²SCAN relaxed them with quicker settings: a 2×2×2 k-mesh, a smearing of 0.2 eV, coarser grids, larger cores for a host's late metals, and plane waves that fade out around 390 eV. r²SCAN's energies are single points at those structures, on a 5×5×5 mesh (interpolated from a coarser one) with that cutoff at 450 eV and a search for lower electronic and magnetic states, and are extrapolated from a smearing of 0.1 eV to none. PBEsol, RPBE and optB86b-vdW gave single points on the coarse mesh, with spin only where r²SCAN has moments and with those structures stretched to each one's own lattice, and take r²SCAN's correction for the mesh.", "definitions": "A solution energy is that of putting one guest atom in the crystal, and is positive where that costs energy. The guest comes from white (β) Sn. A removed host atom goes to a reservoir at either of two limits. Each is where the host meets that pure element (body-centred cubic Mo; diamond-cubic Si) or, if that comes first, where the other element's vacancies cost nothing. Each method has its own limits, which are named as in r²SCAN. These are outer bounds, which ignore antisites, the host's other compounds and any that the guest would form. A relaxation volume is by how much the defect would swell a free crystal, from the cell's pressure. The strain energy is roughly what that swelling would take off the solution energy, and hasn't been taken off. A route's highest saddle includes the making of any vacancy, and so is its activation energy in equilibrium, along its easiest direction. Routes and sites that aren't listed aren't compared, and may be lower.", "known_errors": "These solution energies haven't been checked against measurements. Interstitials' barriers in compounds haven't been checked against measurements. In compounds, activation energies were on average 51% off the measured ones, and 9 of 10 were too high. That misses our mark for the values. In tests, a final mesh 1.6 times as dense moved 9 solution energies by 0.03 eV on average (0.9% of their size, and 0.06 eV at most). Cells of twice the size moved 15 solution energies by 0.05 eV on average (1.4% of their size, and 0.19 eV at most). VASP in our DFT code's place moved 9 solution energies by 0.01 eV on average (0.3% of their size, and 0.03 eV at most).", "doubts": ["Some of these results are doubtful; see the notes after them."], "host": {"name": "Mo₃Si", "structure": "Cr₃Si type (A15)", "space_group": "Pm-3n (223)", "r²SCAN lattice constants, Å": [4.884, 4.884, 4.884], "r²SCAN bulk modulus, GPa": 264, "supercell": "128 sites, at least 13.81 Å from their images", "formation energy, eV per atom": {"r²SCAN": -0.33, "PBEsol": -0.37, "RPBE": -0.31, "optB86b-vdW": -0.31}, "r²SCAN mean Bader charges, e": {"Mo": 0.21, "Si": -0.62}, "r²SCAN chemical potentials, in eV from the pure elements'": {"Mo-rich": {"Mo": 0.0, "Si": -1.32}, "Si-rich": {"Mo": -0.44, "Si": 0.0}}}, "sites": {"on the Mo site": {"solution energy, eV": {"against pure Mo": {"r²SCAN": 3.31, "PBEsol": 3.23, "RPBE": 3.22, "optB86b-vdW": 3.27}, "Mo-rich": {"r²SCAN": 3.31, "PBEsol": 3.23, "RPBE": 3.22, "optB86b-vdW": 3.27}, "Si-rich": {"r²SCAN": 2.87, "PBEsol": 2.74, "RPBE": 2.81, "optB86b-vdW": 2.86}}, "agreement": "r²SCAN, PBEsol, RPBE and optB86b-vdW put its value against pure Mo from 3.22 to 3.31 eV, a spread of 3% of r²SCAN's value.", "in r²SCAN": {"guest's nearest atoms' distances, Å": {"Mo": [2.53, 2.53, 3.0, 3.0, 3.0, 3.0, 3.01, 3.01, 3.01, 3.01], "Si": [2.8, 2.81, 2.81, 2.81]}, "guest's Bader charge, e": 0.19, "guest's Bader volume, Å³": 15.8, "guest's moment, μB": 0.0, "relaxation volume, Å³": 6.8, "those distances in the perfect crystal, Å": {"Mo": [2.44, 2.44, 2.99, 2.99, 2.99, 2.99, 2.99, 2.99, 2.99, 2.99], "Si": [2.73, 2.73, 2.73, 2.73]}, "guest's distance from the site, Å": 0.0, "largest move of a host atom, Å": 0.09, "strain energy of the fixed cell, eV": 0.02, "atoms around the guest (x y z from it, Å)": "Mo 2.53 0.00 0.00; Mo -2.53 0.00 0.00; Si 1.27 -2.50 0.00; Si 1.27 2.50 0.00; Si -1.26 0.00 -2.51; Si -1.26 0.00 2.51; Mo -1.23 -2.45 -1.23; Mo -1.23 -2.45 1.23; Mo -1.23 2.45 -1.23; Mo -1.23 2.45 1.23; Mo 1.23 -1.23 2.45; Mo 1.23 -1.23 -2.45; Mo 1.23 1.24 -2.45; Mo 1.23 1.24 2.45"}}, "on the Si site": {"solution energy, eV": {"against pure Si": {"r²SCAN": 1.74, "PBEsol": 1.86, "RPBE": 1.79, "optB86b-vdW": 1.72}, "Mo-rich": {"r²SCAN": 0.41, "PBEsol": 0.38, "RPBE": 0.57, "optB86b-vdW": 0.5}, "Si-rich": {"r²SCAN": 1.74, "PBEsol": 1.86, "RPBE": 1.79, "optB86b-vdW": 1.72}}, "agreement": "r²SCAN, PBEsol, RPBE and optB86b-vdW put its value against pure Si from 1.72 to 1.86 eV, a spread of 8% of r²SCAN's value.", "in r²SCAN": {"guest's nearest atoms' distances, Å": {"Mo": [2.8, 2.8, 2.8, 2.8, 2.8, 2.8, 2.8, 2.8, 2.8, 2.8, 2.8, 2.8]}, "guest's Bader charge, e": -0.31, "guest's Bader volume, Å³": 16.9, "guest's moment, μB": 0.0, "relaxation volume, Å³": 8.0, "those distances in the perfect crystal, Å": {"Mo": [2.73, 2.73, 2.73, 2.73, 2.73, 2.73, 2.73, 2.73, 2.73, 2.73, 2.73, 2.73]}, "guest's distance from the site, Å": 0.0, "largest move of a host atom, Å": 0.07, "strain energy of the fixed cell, eV": 0.03, "atoms around the guest (x y z from it, Å)": "Mo 2.51 1.24 0.00; Mo 1.24 0.00 2.51; Mo 1.24 0.00 -2.51; Mo -2.51 -1.24 0.00; Mo 0.00 -2.51 1.24; Mo -1.24 0.00 -2.51; Mo -1.24 0.00 2.51; Mo 2.51 -1.24 0.00; Mo 0.00 2.51 1.24; Mo 0.00 2.51 -1.24; Mo -2.51 1.24 0.00; Mo 0.00 -2.51 -1.24"}}, "added, as an interstitial": {"solution energy, eV": {"r²SCAN": 7.6, "PBEsol": 7.48, "RPBE": 7.13, "optB86b-vdW": 7.25}, "agreement": "r²SCAN, PBEsol, RPBE and optB86b-vdW put it from 7.13 to 7.60 eV, a spread of 6% of r²SCAN's value.", "in r²SCAN": {"form": "The guest is on a site of Si, 0.05 Å from its centre. Empty or shared site: Mo (4.4 Å from the guest). An atom of Si (4.1 Å from the guest) lies off the sites, 2.29 Å from an atom of Mo. An atom of Mo (5.0 Å from the guest) lies off the sites, 2.29 Å from an atom of Si.", "guest's nearest atoms' distances, Å": {"Mo": [2.78, 2.78, 2.8, 2.8, 2.8, 2.81, 2.81, 2.82, 2.82, 2.83, 2.83, 2.84]}, "guest's Bader charge, e": -0.31, "guest's Bader volume, Å³": 17.1, "guest's moment, μB": 0.0, "relaxation volume, Å³": 28.5, "atoms around the guest (x y z from it, Å)": "Mo -2.49 1.24 0.00; Mo 0.13 -2.45 1.32; Mo -1.21 0.09 -2.52; Mo 1.26 0.03 -2.50; Mo -1.20 0.04 2.53; Mo 2.54 -1.19 0.01; Mo -0.09 -2.53 -1.22; Mo 0.02 2.54 -1.23; Mo 0.02 2.53 1.24; Mo 1.27 0.04 2.52; Mo 2.52 1.28 0.01; Mo -2.54 -1.27 0.06", "strain energy of the fixed cell, eV": 0.36}}}, "compared": {"Mo-rich": {"lowest of these sites": {"r²SCAN": "Si site", "PBEsol": "Si site", "RPBE": "Si site", "optB86b-vdW": "Si site"}, "each route's highest saddle over the guest on its lowest site, eV": {"as an interstitial": {"r²SCAN": 10.51, "PBEsol": 10.34, "RPBE": 9.71, "optB86b-vdW": 9.92}, "by Mo vacancies": {"r²SCAN": 7.0, "PBEsol": 7.03, "RPBE": 6.36, "optB86b-vdW": 6.63}}, "lowest of these routes": {"r²SCAN": "by Mo vacancies", "PBEsol": "by Mo vacancies", "RPBE": "by Mo vacancies", "optB86b-vdW": "by Mo vacancies"}}, "Si-rich": {"lowest of these sites": {"r²SCAN": "Si site", "PBEsol": "Si site", "RPBE": "Si site", "optB86b-vdW": "Si site"}, "each route's highest saddle over the guest on its lowest site, eV": {"as an interstitial": {"r²SCAN": 9.18, "PBEsol": 8.86, "RPBE": 8.48, "optB86b-vdW": 8.7}, "by Mo vacancies": {"r²SCAN": 4.8, "PBEsol": 4.56, "RPBE": 4.32, "optB86b-vdW": 4.59}}, "lowest of these routes": {"r²SCAN": "by Mo vacancies", "PBEsol": "by Mo vacancies", "RPBE": "by Mo vacancies", "optB86b-vdW": "by Mo vacancies"}}}, "notes_on_the_results": {"doubts": ["The route by Mo vacancies has doubts, which its own record lists."]}, "run_times": ["r²SCAN relaxation of the perfect supercell, in our DFT code (128 atoms): 153 s on 16 vCPUs (Intel Xeon).", "r²SCAN single points at the full cutoff, on the fine mesh with a search for lower electronic states, and on the coarse mesh, in our DFT code, 9 runs (128 to 129 atoms): 40 to 62 s each on one H100.", "single points in PBEsol, RPBE, optB86b-vdW, in our DFT code, 4 runs (128 to 129 atoms): 12 to 42 s each on one H100.", "relaxations of a reference crystal or molecule in each functional, in our DFT code, 8 runs (1 to 8 atoms): 5 to 54 s each on 8 vCPUs (AMD EPYC).", "a search for single sites' forms with the learned potential PET-MAD-S 1.6, which only proposes structures, 2 runs (128 atoms): 77 to 93 s each on 4 vCPUs (Intel Xeon).", "r²SCAN relaxations of one site, in our DFT code, 2 runs (128 atoms): 119 to 163 s each on 8 vCPUs (AMD EPYC 9755).", "a search for forms and paths with the learned potential PET-MAD-S 1.6, which only proposes structures, 2 runs (129 atoms): 3,745 to 4,817 s each on 8 vCPUs (AMD EPYC).", "a stretch of the search for the lowest path, which is many r²SCAN relaxations and elastic bands, in our DFT code (129 atoms): 1,014 s on one H100."]}